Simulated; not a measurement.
{"formula": "Co2CuGa3", "space_group": "P4/mmm", "property": "magnetic moments under pressure", "method": {"name": "r²SCAN, from cells of slightly less and more volume with the shape and atoms relaxed, at 0 K", "program": "dft", "known_error": "In our tests of r²SCAN on three strongly magnetic metals, the net moment's fall with pressure was within 12% of the measured one in two of them, but three times too small in YFe₂, and in 29 crystals whose d ln m/d ln V was 1 or more, another meta-GGA found no magnetic order in half, and typically differed by a factor of two in the rest."}, "notes": ["The remaining notes are on the crystal's structure and ground state.", "r²SCAN puts the magnetic metals Cr, Fe and Co too low in energy beside many of their compounds, so one that has been made can seem unstable, most of all where that element is among its competing phases.", "r²SCAN can give a metal moments that are too large, or that the real one lacks, and can choose the wrong order."], "caution": "The crystal's structure or ground state is in some doubt; see the notes after the results.", "values": {"log_moment_slope_with_log_volume": 1.93, "hydrostatic_bulk_modulus_GPa": 160}, "structure": {"cell": {"a": 2.871, "c": 8.846}, "sites": [["Co", "2g", 0, 0, 0.3379], ["Cu", "1a", 0, 0, 0], ["Ga", "1d", 0.5, 0.5, 0.5], ["Ga", "2h", 0.5, 0.5, 0.1801]], "relaxed_in": "r²SCAN", "starting_structure": "a calculated one from the Alexandria database"}, "ground_state": {"method": "r²SCAN", "program": "dft", "energy_above_hull_meV_per_atom": 58, "magnetic_order": "antiferromagnetic"}, "notes_on_the_results": {"notes": ["With 2% less and more volume (steps of 0.02 in ln V), and the shape and atoms relaxed, in the same magnetic order, the pressure changes by +3.36 and −3.04 GPa, which is a bulk modulus of 160 GPa. Each 1% of volume changes a by 0.31% and c by 0.38%.", "The integral of the spin density's size, which is 0.32 μB per atom, changes by −3.80% when squeezed and by +3.91% when stretched, so d ln m/d ln V is 1.93.", "The remaining notes are on the crystal's structure and ground state.", "Against the structure on which the magnetic orders were first compared, the lowest one's relaxation strains the crystal by up to 3.4% and shifts atoms by up to 0.04 Å."]}, "run_times": {"this_property": ["r²SCAN relaxation in a fixed cell, 5 runs (6 atoms, 1,152 k-points, spin-polarised): from 10 s (2 steps) to 22 s (3 steps) on 16 vCPUs (AMD EPYC), summing to 82 s."]}}